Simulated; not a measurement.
{"formula": "YIn3Se4", "space_group": "R-3m", "property": "lattice thermal conductivity", "of": {"temperature_K": 300}, "method": {"name": "the phonons' Boltzmann equation with three-phonon, four-phonon and isotope scattering, and wave-like tunnelling between branches, on forces from r²SCAN+rVV10", "program": "The DFT code, phono3py 4.13 and FourPhonon 1.3, with our own scripts for the force constants", "known_error": "In our test of r²SCAN near 300 K on 7 crystals with such strongly damped phonons, it was typically a factor of 1.4 from the measured value, and mostly too low."}, "notes": ["The crystal is taken as perfectly ordered, and any mixing of its elements on one kind of site, as in a solid solution, would usually lower the conductivity, and greatly if their masses differ widely.", "The conductivity is a mean over directions, for the perfect lattice as it is at 0 K, whether or not that survives to this temperature.", "The force constants were fitted to the forces in 108 randomly displaced supercells, without the long-range forces of Born charges, for which the crystal's gap in r²SCAN+rVV10 is too narrow.", "The strongest bonds set the cubic forces' share, which says little of a loosely held atom.", "The carriers' medians are weighted by the heat that each mode carries, and that of the free path needn't be the product of the other two. These medians follow whichever modes still carry the heat, so more scattering can raise them.", "Branches are counted from the lowest at each wavevector.", "The phonons' mesh has 1,521 wavevectors, and a listed mode's share of the heat is that of all its equivalent wavevectors together. The modes nearest Γ also stand for the longer waves that the mesh misses, so their shares, and those of the lowest frequencies, depend on the mesh. The four-phonon rates are sampled at random, so the lifetime and share of a mode that is scattered mostly that way can be far off.", "Tunnelling between branches is in the conductivity, and is left out of the shares of the heat and of the medians.", "An element's sites are numbered in the order in which the structure lists them.", "Wavevectors q are in the reciprocal axes of the conventional cell."], "caution": "Some of these results are doubtful; see the notes after them.", "structure": {"cell": {"a": 4.064, "c": 45.291}, "sites": [["Y", "3a", 0, 0, 0], ["In", "3b", 0, 0, 0.5], ["In", "6c", 0, 0, 0.2483], ["Se", "6c", 0, 0, 0.1329], ["Se", "6c", 0, 0, 0.3694]], "relaxed_in": "r²SCAN+rVV10", "starting_structure": "a calculated one from the Alexandria database"}, "values": {"conductivity_W_per_m_K": 0.83, "conductivity_by_axis_W_per_m_K": {"a": 0.99, "b": 0.99, "c": 0.5}, "isotopically_pure_conductivity_W_per_m_K": 0.83, "conductivity_in_100_nm_grains_W_per_m_K": 0.77, "conductivity_by_axis_within_one_100_nm_grain_W_per_m_K": {"a": 0.92, "b": 0.92, "c": 0.47}, "frequency_below_which_heat_is_carried_in_100_nm_grains_cm-1": {"50%": 54, "90%": 166}, "percent_of_heat_by_the_lowest_three_branches_in_100_nm_grains": 37, "lattice_thermal_diffusivity_mm2_per_s": 0.55, "isochoric_heat_capacity_MJ_per_m3_K": 1.5, "heat_carriers": {"median_free_path_nm": 2.7, "median_speed_km_per_s": 1.6, "median_lifetime_ps": 1.7, "percent_of_heat_capacity_that_carries_half_the_heat": 4.8}, "frequency_below_which_heat_is_carried_cm-1": {"50%": 48, "90%": 159}, "percent_of_heat_by_frequency_cm-1": {"0 to 20": 16, "20 to 40": 28, "40 to 60": 15, "60 to 80": 10, "80 to 100": 9, "100 to 120": 5, "120 to 140": 4, "140 to 160": 3, "160 to 180": 5, "180 to 200": 4, "over 200": 1}, "percent_of_heat_by_branch": {"1": 14, "2": 16, "3": 13, "4": 4, "5": 6, "6": 4, "7 to 24": 44}, "modes_that_carry_the_most_heat": [{"branch": 2, "at": "q = (0, 1/13, 1/3)", "equivalent_wavevectors": 6, "frequency_cm-1": 14, "speed_km_per_s": 1.8, "lifetime_ps": 34, "percent_of_heat": 2.7}, {"branch": 3, "at": "q = (1/13, 0, 0)", "equivalent_wavevectors": 6, "frequency_cm-1": 26, "speed_km_per_s": 3.5, "lifetime_ps": 7.7, "percent_of_heat": 2.6}, {"branch": 3, "at": "q = (1/13, 0, 1/3)", "equivalent_wavevectors": 6, "frequency_cm-1": 26, "speed_km_per_s": 3.2, "lifetime_ps": 9.7, "percent_of_heat": 2.5}, {"branch": 2, "at": "q = (1/13, 0, 0)", "equivalent_wavevectors": 6, "frequency_cm-1": 15, "speed_km_per_s": 2.1, "lifetime_ps": 18, "percent_of_heat": 2.1}, {"branch": 2, "at": "q = (0, 1/13, 2/3)", "equivalent_wavevectors": 6, "frequency_cm-1": 15, "speed_km_per_s": 1.6, "lifetime_ps": 32, "percent_of_heat": 1.5}, {"branch": 3, "at": "q = (0, 1/13, 1/3)", "equivalent_wavevectors": 6, "frequency_cm-1": 28, "speed_km_per_s": 3.5, "lifetime_ps": 4.4, "percent_of_heat": 1.3}, {"branch": 3, "at": "q = (1/13, 0, 2/3)", "equivalent_wavevectors": 6, "frequency_cm-1": 29, "speed_km_per_s": 3.1, "lifetime_ps": 5.6, "percent_of_heat": 1.1}, {"branch": 2, "at": "q = (1/13, 0, 1/3)", "equivalent_wavevectors": 6, "frequency_cm-1": 17, "speed_km_per_s": 2.2, "lifetime_ps": 8.8, "percent_of_heat": 1.1}], "heat_capacity_weighted_anharmonic_linewidth_percent_of_frequency": 7.6, "cubic_forces_at_classical_thermal_displacements_percent_of_harmonic": 24, "four_phonon_percent_of_heat_carrying_phonons_scattering": 24, "tunnelling_percent_of_conductivity": 26}, "ground_state": {"method": "r²SCAN+rVV10", "program": "dft", "energy_above_hull_meV_per_atom": 69, "magnetic_order": "none"}, "notes_on_the_results": {"notes": ["The conductivity would be 28% higher without four-phonon scattering, and unchanged in the relaxation-time approximation.", "Our own correction for the longest sound waves, which phono3py's mesh samples poorly, gives 5% of the conductivity.", "The grains' walls are taken to scatter every phonon. The conductivity in grains includes 0.21 W/(m K) of tunnelling, which was calculated again with the walls' scattering added to the modes' widths. The values by axis within one grain include tunnelling.", "Tunnelling isn't calculated again for the mean values without four-phonon scattering and with one isotope of each element, but is held at 0.21 W/(m K).", "By the fitted force constants, the lowest optical mode at Γ is 37 cm⁻¹, moving the atoms mostly perpendicular to c, with 54% of its kinetic energy on Se (33% on Se2 and 21% on Se1), 25% on In (25% on In1) and 21% on Y; and the lowest mode of the waves that double the cell, at q = (0, 0, 3/2), is 21 cm⁻¹, moving the atoms mostly perpendicular to c, with 43% of its kinetic energy on Se (42% on Se2), 33% on In (33% on In2) and 24% on Y. Under 40 cm⁻¹ the fit can be off by tens of cm⁻¹, and can hide a weak instability. A mode can be low because its atoms are heavy, so these shares needn't show which atom is held most loosely.", "At 300 K its phonons are strongly damped. Heat then also shifts their frequencies, which is left out, and can change the value by a third or more.", "A separate calculation of its harmonic spectrum, by frozen waves, found no imaginary mode at its own wavevectors.", "The remaining notes are on the crystal's structure and ground state.", "In r²SCAN+rVV10, a gap as narrow as this crystal's is often half the real one, or less."]}, "run_times": {"this_property": ["Drawing of randomly displaced supercells: 1 s on 4 vCPUs (Intel Xeon).", "r²SCAN+rVV10 single point, 112 runs: from 14 s (24 atoms, 32 k-points) to 57 s (32 atoms, 24 k-points) on 16 vCPUs, summing to 44 min.", "phono3py and FourPhonon, phonon Boltzmann transport with three-phonon scattering and randomly sampled four-phonon processes, after a fit of force constants to given forces (8 atoms, 1,521 three-phonon q-points): 2.5 min on 16 vCPUs (Intel Xeon).", "Together these used 12 vCPU-hours."]}}